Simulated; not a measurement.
{"formula": "SrPt2Ge2", "space_group": "P4/nmm", "property": "phonon-limited electrical resistivity", "method": {"name": "An attempt at harmonic phonons and their coupling to the electrons by linear response in r²SCAN, without spin–orbit coupling", "program": "dft", "known_error": "In our tests, several metals that have been made had an imaginary phonon in PBEsol, and of the 48 that didn't, three had one in r²SCAN."}, "values": {"resistivity_300K_microohm_cm": null}, "structure": {"origin_choice": 2, "cell": {"a": 4.426, "c": 10.052}, "sites": [["Sr", "2c", 0.25, 0.25, 0.2533], ["Pt", "2a", 0.75, 0.25, 0], ["Pt", "2c", 0.25, 0.25, 0.6226], ["Ge", "2b", 0.75, 0.25, 0.5], ["Ge", "2c", 0.25, 0.25, 0.8751]], "relaxed_in": "r²SCAN", "starting_structure": "a calculated one from the Materials Cloud three-dimensional crystals database, as copied in the data set Massive Atomic Diversity"}, "ground_state": {"method": "r²SCAN", "program": "dft", "energy_above_hull_meV_per_atom": 9, "magnetic_order": "none"}, "notes_on_the_results": {"notes": ["No value is given. In r²SCAN it has an imaginary harmonic phonon, of 4.7i meV at q = (0.5, 0, 0) in the reciprocal axes of the cell that is given. The crystal may distort, or be held by its atoms' own motion, or the functional may be wrong. A mode this small can also come from too few k-points. Over the two modes of that frequency, Pt has 65% of the atoms' mean square displacement and Ge 34%. That displacement is 100% in the plane of a and b. Of the mean square motion between Pt and its nearest neighbours (Ge), 4% is along the bonds and the rest across them. Spin–orbit coupling is left out, which may matter with Pt.", "The remaining notes are on the crystal's structure and ground state.", "The crystal lies 9 meV per atom above another structure of this formula, one built by analogy with a form of CaPt₂Ge₂, in space group P2_1/c."]}, "run_times": {"this_property": ["r²SCAN single point, 2 runs (10 atoms): 7 s (75 k-points) and 19 s (432 k-points) on 4 vCPUs (AMD EPYC).", "r²SCAN relaxation (10 atoms, 196 k-points, 4 steps): 20 s on 4 vCPUs (AMD EPYC).", "r²SCAN DFPT electron–phonon coupling with its ground state, Boltzmann resistivity and Eliashberg equations, stopped early after an imaginary phonon (10 atoms, 216 k-points, 8-point q-mesh): 94 s on 60 vCPUs (AMD EPYC).", "Together these used 97 vCPU-minutes."]}}